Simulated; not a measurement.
{"fragment": "H", "formula": "H", "covered_by": "O*, 8 in the cell, or 5.9 a nm²", "face": "Mo₃Si(110)", "about": "Part of a network of reactions for the thermal atomic layer deposition of Mo3Si on itself. The slab was cut from the crystal at rev-vdW-DF2's lattice (a = 4.891 Å), and is 6.7 Å thick, with its lowest 44% of atoms held and Si outermost. In rev-vdW-DF2 it had the lowest surface energy of 15 endings of 5 low-index faces that aren't polar, each in its smallest cell, at chemical potentials midway between those of the film's equilibria with its two neighbouring solids. In rev-vdW-DF2's tests of this slab with Cl, CO and an adatom, a finer k-mesh than the energies' moved an energy of adsorption by up to 0.008 eV (0.5%), a wider cell (where the site was the same) by 0.005 eV (0.3%), and more held layers by 0.05 eV (3.1%), where the percentages are of those energies' mean size.", "method": "Plane-wave PAW DFT in our DFT code. rev-vdW-DF2 made the structures and vibrations, from starts that learned potentials proposed, and r²SCAN+rVV10, optB88-vdW and RPBE are single points on those structures. optB88-vdW is close kin to rev-vdW-DF2, so their agreement shows little. RPBE has no dispersion, so it binds large fragments too weakly, to the slab and to each other. A star marks what is adsorbed. Energies are electronic, with no zero-point energy unless they say so. PET-MAD ran with D3 dispersion. The slab is Mo48Si24, with its lowest 32 atoms held, in a cell of 1.35 nm² by 22.5 Å, with a dipole correction. Its k-mesh is 2×2 shifted for structures and 3×3 shifted for energies, which are extrapolated from a Gaussian smearing of 0.2 eV. Each energy had a search for lower electronic states. rev-vdW-DF2's also tested for a magnet, and the other methods have spin only where it found one. In a bond or a structure the slab's atoms are marked (s) and the layer's (l), and z is from the slab's highest atom under the layer alone. Atoms count as bonded within 1.22 times the sum of their covalent radii plus 0.1 Å, and hollows of different stacking aren't told apart. Wavenumbers are with the slab held still, so by the reduced mass the stretch of a bond to one of its atoms is too low, by up to about half where that atom is much the lighter. The layer is held still too, so the stretch of a heavy atom's bond to one of its light atoms can be several times too low. The layer's copies are spectators, and whatever the equation names is added to them. Every structure has that same count, which stay whole on the slab but are arranged anew, and its energy is taken against the layer alone, as its own search arranged it, which needn't be the lowest way. What is added can squeeze the spectators into the rest of a small cell, which can cost more than on a wide face at this coverage. Only a metal atom that is added, bare or in a complex, may bond to spectators, and not if one of its ligands is their like. Any other bond to one counts as another species, and so as another step. Whether such a layer would form, or last at a process's temperature, isn't tested here.", "the_layer_alone_in_rev-vdW-DF2": {"copies_by_their_bonds": {"O to 2 Mo and 1 Si": 8}}, "known_errors": ["Against 9 binding energies of H, O and small molecules on Ru, Rh and Ir, derived from measurements, the mean absolute error was 0.33 eV (29% of the mean size) in rev-vdW-DF2, 0.49 (43%) in r²SCAN+rVV10, 0.33 (29%) in optB88-vdW and 0.29 (25%) in RPBE. In rev-vdW-DF2, all of them were too strong. RPBE's error is mostly that of NH₃ and two alkanes, which it binds too weakly or not at all. In rev-vdW-DF2, 7 differences between them of over 0.2 eV (0.61 on average) were 25% off, and 100% had the right sign. So rev-vdW-DF2 missed our pass mark (0.2 eV and 25%, with differences under 50% off and 85% right in sign). Trends between faces are barely tested. No measured case had a halogen, a precursor or a large ligand, or was on Mo or a compound.", "That check is of clean faces. Among spectators only two values were checked, water's binding among O on Ru and CO's barrier to burning among O on Rh (with 0.44 of a layer, against the measured 0.5), and the mean absolute error was 0.18 eV (20% of the mean size) in rev-vdW-DF2, 0.33 (37%) in r²SCAN+rVV10, 0.18 (21%) in optB88-vdW and 0.27 (30%) in RPBE. These are too few for a pass.", "A lower arrangement may exist. A fragment that is no step's reactant has seldom had such a start.", "Of 161 random states and tops on covered faces, a search twice as long from another seed found one lower by over 0.1 eV for 29 (18%), by 1.12 eV at most, and only a higher one for 25. It found one for 1 of the 2 that had none.", "In 14 random cases with no spin in the narrower cells, VASP's r²SCAN+rVV10 gave the saddles' heights over their two ends within 0.008 eV of this program's on average (1.0% of their mean size), and 0.04 eV at worst."], "search": "The learned potential PET-MAD relaxed 64 starts, and then 32 changes to the lowest. Some were set aside, as it bonded to a spectator (2 starts). Another learned potential relaxed the lowest again. DFT relaxed 5 of the proposed structures.", "reaction": "0.5 H2(g) → H*", "its_energy_eV": {"covered": {"rev-vdW-DF2": -0.05, "r²SCAN+rVV10": -0.09, "optB88-vdW": -0.06, "RPBE": 0.04, "range": "0.13 eV, of values near zero (0.04 eV without RPBE)", "signs": "differ, but only by RPBE's"}, "clean": {"rev-vdW-DF2": -0.09, "r²SCAN+rVV10": -0.14, "optB88-vdW": -0.02, "RPBE": 0.07}}, "rise_from_the_clean_face_eV": {"rev-vdW-DF2": 0.04, "r²SCAN+rVV10": 0.05, "optB88-vdW": -0.03, "RPBE": -0.03, "range": "0.08 eV, of values near zero (0.08 eV without RPBE)", "signs": "too near zero to tell"}, "in_rev-vdW-DF2": {"bonded": "H to 1 Si", "bonded_on_the_clean_face": "H to 3 Mo", "bonds_to_the_slab_Å": {"H1–Si(s)": [1.51]}, "bader_charge_e": -0.59, "work_function_eV": {"the_layer_alone": 5.3, "with_it": 5.31}, "wavenumbers_cm-1": "401 489 2015", "to_the_nearest_spectators_Å": ["H1–O(l) 3.22", "H1–O(l) 3.65", "H1–O(l) 4.23"], "structure_Å": "H1 0.00 0.00 1.54; Si(s) -0.03 -0.15 0.04; O(l) -2.81 -1.36 0.77; O(l) 2.99 -1.83 0.51; O(l) -4.00 1.14 0.81"}, "run_times": ["a search for a fragment's layers with the learned potential PET-MAD (104 atoms): 3,660 s on 16 vCPUs (AMD EPYC).", "anneals by molecular dynamics, and relaxations with a learned potential, and not DFT (80 atoms): 89 s on one shared H100.", "relaxations with a learned potential, and not DFT, 2 runs (80 to 81 atoms): 1 to 2 s each on one shared H100.", "rev-vdW-DF2 relaxation of a slab in our DFT code, 10 runs (80 to 81 atoms): 68 to 208 s each on 16 vCPUs (AMD EPYC, Intel Xeon).", "rev-vdW-DF2 single point on a slab in our DFT code, with a search for lower electronic states, 4 runs (80 to 81 atoms): 67 to 556 s each on 16 vCPUs (AMD EPYC, Intel Xeon).", "a search for a fragment's poses with the learned potential PET-MAD (73 atoms): 51 s on 16 vCPUs (AMD EPYC).", "a search for a fragment's poses among spectators with the learned potential PET-MAD (81 atoms): 233 s on 16 vCPUs (Intel Xeon).", "r²SCAN+rVV10 single point on a slab in our DFT code, with a search for lower electronic states, 2 runs (80 to 81 atoms): 141 to 158 s each on 16 vCPUs (AMD EPYC).", "optB88-vdW single point on a slab in our DFT code, with a search for lower electronic states, 2 runs (80 to 81 atoms): 61 to 118 s each on 16 vCPUs (AMD EPYC, Intel Xeon).", "RPBE single point on a slab in our DFT code, with a search for lower electronic states, 2 runs (80 to 81 atoms): 36 to 64 s each on 16 vCPUs (AMD EPYC).", "rev-vdW-DF2 force constants of an adsorbate by finite differences in our DFT code (81 atoms): 90 s on 16 vCPUs (AMD EPYC)."]}